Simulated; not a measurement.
{"material": "Hf0.5Zr0.5O2 with Y on 6.25% of the cation sites and compensating vacancies on 1.56% of the O sites, as a (001) film at +2% biaxial strain", "series": ["Hf0.5Zr0.5O2 with 2 X on cation sites and 1 anion vacancy, in a cell of 32 formula units, as a (001) film at +2% strain: the element X changes", "Hf0.5Zr0.5O2 with 2 Y on cation sites and 1 anion vacancy, in a cell of 32 formula units, as a (001) film: the strain changes", "Fluorite oxides with 2 Y on cation sites and 1 anion vacancy, in a cell of 32 formula units, as a (001) film at +2% strain: the host changes", "Hf0.5Zr0.5O2 with 2n Y on cation sites and n anion vacancies, in a cell of 32 formula units, as a (001) film at +2% strain: the number n changes"], "method": "Plane-wave PAW DFT in our DFT code, with static nuclei, in a neutral periodic cell of 32 formula units, Hf15Zr15Y2O63. Structures were searched with the learned potential PET-MAD, which also proposed the steps, and relaxed on r²SCAN+rVV10's forces at the k-point (¼, ¼, ¼). Values in r²SCAN, PBEsol and LDA are each relaxed again in that functional, on its own lattice, and HSE06's are single points on the r²SCAN+rVV10 structures. Energies, gaps and charges are taken on four k-points that include Γ, after a search for lower electronic states, which also tries spin in the main method, and in the others if the gap is narrow. A gap is between the last filled and the first empty level there, a defect's included. The smooth cutoff is centred at 570 eV, or 510 eV in HSE06. The film is a bulk cell with no surfaces, whose plane is held at this strain from the same composition's stress-free polar phase (positive is tensile). It can stretch and shear out of that plane. The polar phase's long axis is a, its polar and spacer layers alternate along b, and its polar axis is c. Space groups are those of the pure oxides. Each phase was tested for a plateau by relaxing its atoms further, towards 0.001 eV/Å, and then its cell if they moved, and any fall of over 0.5 meV per formula unit was kept. The cations are in one fixed quasi-random arrangement. Coordinations are Hoppe's effective ones, with their weighted bond lengths. PET-MAD tried each compensating vacancy or guest anion on each site in turn, separately in each stress-free phase. The search for the tetragonal phase leans against forms in which Hf and Zr lose their eighth bond, and of two searches for a sevenfold phase, one that keeps it whole is preferred to one that half collapses. Each rival phase is clamped to the same plane, in the lowest of the orientations that fit it best. The polar phase has the film's named orientation, and is listed again in its own lowest one, which is the fair match for its rivals. Lattices are in the first one's axes. The orientations that are tried follow the pure phase's shape and symmetry, so with dopants or vacancies an untried one can lie lower. The other methods keep the main one's orientations, which needn't be their lowest, as the functionals differ in how far they favour a denser one. A phase that wasn't found may last in an orientation that fits less well. Two cells' levels are lined up by the mean electrostatic potential at their O atoms. There is no vibrational, surface or interface energy.", "known_errors": ["The checks against measurements give mean differences, for r²SCAN+rVV10 unless another method is named. Our marks were set beforehand. A value's is in brackets, and changes between compositions or stresses have to be within 50% of their size, with 80% going the right way.", "The polar phase's lattice constants, against measured ones of HfO2 with Ce, Y or Zr and of ZrO2: 0.6% off on 16 values (mark 1%). This met our marks.", "The HSE06 gap, against a film of Hf0.5Zr0.5O2: 6% too high on 1 value (mark 10%). This met our marks.", "The tetragonal phase's energy over the monoclinic's at 0 K, against the heats of that change in hot HfO2 and ZrO2: 28% too high on 2 values (mark 30%); the change is 98% off. This missed our marks.", "Whether the dopants with which one lab found a high remanent polarisation (Y, La, Sr, Ba, Nd, Sm and Er) favour polar over monoclinic HfO2, at 6.25%, more than those with a low one (Al, Ga, In, Mg, Co and Ni): 42 of 42 pairs go the right way. This met our marks. The order within either group wasn't tested.", "Which way HfO2's phases move with more Y, Sr, Ba, Mg or Ce, against experiment: 5 of 6 go the right way. This met our marks. The wrong one is Mg's.", "Other dopants weren't checked, nor the effects of vacancies or strain.", "VASP's r²SCAN+rVV10 differs by 6% on 23 energies (of 36 meV per formula unit on average).", "In undoped crystals, on 33 energies (of 47 meV per formula unit on average), the differences from the RPA are 6% for r²SCAN+rVV10, 33% for r²SCAN, 13% for PBEsol, 35% for LDA and 50% for HSE06.", "A doped cell's stress-free phases are searched twice, the second time harder. So a lower form may remain.", "Another quasi-random arrangement of the dopants changed 84 energies between phases by 24% on average, and 28 meV per formula unit at most."], "doubts": ["Some of these results are doubtful; see the notes after them."], "energy_over_the_polar_phase_meV_per_formula_unit": {"monoclinic (P2₁/c)": {"r²SCAN+rVV10": -60.3, "r²SCAN": -77.5, "PBEsol": -77.2, "LDA": -65.3, "HSE06": -88.4, "methods_agree_on_the_sign": "yes"}, "antipolar orthorhombic (Pbca)": {"r²SCAN+rVV10": -22.3, "r²SCAN": -16.0, "PBEsol": -19.4, "LDA": -23.5, "HSE06": -11.5, "methods_agree_on_the_sign": "yes"}, "tetragonal (P4₂/nmc)": {"r²SCAN+rVV10": -13.8, "r²SCAN": -31.3, "HSE06": -41.0, "methods_agree_on_the_sign": "yes among these, but there is no value in PBEsol and LDA"}, "best-oriented polar": {"r²SCAN+rVV10": -14.6, "r²SCAN": -14.5, "PBEsol": -13.5, "LDA": -13.3, "HSE06": -13.5, "methods_agree_on_the_sign": "yes"}}, "lowest_of_these": {"r²SCAN+rVV10": "monoclinic", "r²SCAN": "monoclinic", "PBEsol": "monoclinic", "LDA": "monoclinic", "HSE06": "monoclinic"}, "changes": {"from": "Hf0.5Zr0.5O2 with Y on 6.25% of the cation sites and compensating vacancies on 1.56% of the O sites, as a (001) film at 0% biaxial strain", "the monoclinic (P2₁/c) phase's energy over that of the polar phase in the film's named orientation, in meV per formula unit": {"r²SCAN+rVV10": -40.4, "r²SCAN": -42.5, "PBEsol": -40.0, "LDA": -40.5, "HSE06": -44.1, "methods_agree_on_the_sign": "yes"}, "the antipolar orthorhombic (Pbca) phase's energy over that of the polar phase in the film's named orientation, in meV per formula unit": {"r²SCAN+rVV10": -11.3, "r²SCAN": -8.6, "PBEsol": -11.0, "LDA": -13.2, "HSE06": -6.0, "methods_agree_on_the_sign": "yes"}, "the tetragonal (P4₂/nmc) phase's energy over that of the polar phase in the film's named orientation, in meV per formula unit": {"r²SCAN+rVV10": -42.0, "r²SCAN": -60.6, "HSE06": -69.5, "methods_agree_on_the_sign": "yes among these, but there is no value in PBEsol and LDA", "note": "In the other case the tetragonal cell has lost many of its eighth bonds."}, "the best-oriented polar phase's energy over that of the polar phase in the film's named orientation, in meV per formula unit": {"r²SCAN+rVV10": -14.6, "r²SCAN": -14.5, "PBEsol": -13.5, "LDA": -13.3, "HSE06": -13.5, "methods_agree_on_the_sign": "yes"}, "the polar phase's gap, in eV": {"r²SCAN+rVV10": -0.02, "r²SCAN": -0.01, "PBEsol": -0.01, "LDA": -0.02, "HSE06": -0.02, "methods_agree_on_the_sign": "too close to tell"}, "the polar phase's last filled and first empty levels, in eV": {"HSE06": [-0.03, -0.05]}}, "phases": {"polar orthorhombic (Pca2₁)": {"search": "PET-MAD relaxed 17 starts, of which 17 kept this phase, and r²SCAN+rVV10 refined 1.", "r²SCAN+rVV10": {"a_b_c_A": [5.368, 5.156, 5.032], "angles_deg": [89.7, 90.1, 90.0], "volume_per_cation_site_A3": 34.81, "by_element": {"Y": {"coordination": 6.3, "bond_A": 2.275, "bader_charge_e": 2.25}, "Hf": {"coordination": 6.6, "bond_A": 2.143, "bader_charge_e": 2.73}, "Zr": {"coordination": 6.5, "bond_A": 2.152, "bader_charge_e": 2.69}, "O": {"coordination": 3.3, "bond_A": 2.152, "bader_charge_e": -1.36}}, "mean_anion_shifts_from_fluorite_A": {"tetragonal_along_a": 0.368, "polar_along_c": 0.251, "antipolar_along_c": 0.256}, "mean_stress_in_the_plane_GPa": 8.0, "rms_shift_from_the_pure_phase_A": 0.1}, "r²SCAN": {"a_b_c_A": [5.384, 5.168, 5.05], "angles_deg": [89.6, 90.1, 90.0]}, "PBEsol": {"a_b_c_A": [5.358, 5.151, 5.023], "angles_deg": [89.6, 90.0, 90.0]}, "LDA": {"a_b_c_A": [5.311, 5.112, 4.975], "angles_deg": [89.7, 90.0, 90.0]}, "gap_eV": {"r²SCAN+rVV10": 3.77, "r²SCAN": 3.86, "PBEsol": 3.39, "LDA": 3.34, "HSE06": 4.88}, "lowest_sites_found": [{"what": "anion vacancy", "bonded_sites": ["Hf", "Y", "Zr"], "nearest_dopant_A": 2.1}]}, "monoclinic (P2₁/c)": {"search": "PET-MAD relaxed 20 starts, of which 20 kept this phase, and r²SCAN+rVV10 refined 2.", "r²SCAN+rVV10": {"a_b_c_A": [5.368, 5.156, 5.163], "angles_deg": [90.2, 99.5, 90.0], "volume_per_cation_site_A3": 35.23, "by_element": {"Y": {"coordination": 6.7, "bond_A": 2.266, "bader_charge_e": 2.24}, "Hf": {"coordination": 6.6, "bond_A": 2.122, "bader_charge_e": 2.72}, "Zr": {"coordination": 6.6, "bond_A": 2.136, "bader_charge_e": 2.68}, "O": {"coordination": 3.4, "bond_A": 2.136, "bader_charge_e": -1.36}}, "mean_stress_in_the_plane_GPa": 0.0}, "r²SCAN": {"a_b_c_A": [5.384, 5.168, 5.175], "angles_deg": [90.2, 99.5, 90.0]}, "PBEsol": {"a_b_c_A": [5.358, 5.151, 5.159], "angles_deg": [90.2, 99.8, 90.0]}, "LDA": {"a_b_c_A": [5.311, 5.112, 5.118], "angles_deg": [90.2, 99.8, 90.0]}, "gap_eV": {"r²SCAN+rVV10": 4.11, "r²SCAN": 4.19, "PBEsol": 3.68, "LDA": 3.61, "HSE06": 5.23}, "last_filled_and_first_empty_levels'_shifts_from_the_polar_phase_eV": {"HSE06": [0.1, 0.44]}, "lowest_sites_found": [{"what": "anion vacancy", "bonded_sites": ["Hf", "Hf", "Zr"], "nearest_dopant_A": 3.6}]}, "antipolar orthorhombic (Pbca)": {"search": "PET-MAD relaxed 18 starts, of which 18 kept this phase, and r²SCAN+rVV10 refined 1.", "r²SCAN+rVV10": {"a_b_c_A": [5.368, 5.156, 4.954], "angles_deg": [90.0, 90.3, 90.0], "volume_per_cation_site_A3": 34.27, "by_element": {"Y": {"coordination": 6.4, "bond_A": 2.271, "bader_charge_e": 2.24}, "Hf": {"coordination": 6.8, "bond_A": 2.146, "bader_charge_e": 2.73}, "Zr": {"coordination": 6.7, "bond_A": 2.158, "bader_charge_e": 2.69}, "O": {"coordination": 3.4, "bond_A": 2.154, "bader_charge_e": -1.36}}, "mean_stress_in_the_plane_GPa": 6.7}, "r²SCAN": {"a_b_c_A": [5.384, 5.168, 4.969], "angles_deg": [90.0, 90.3, 90.0]}, "PBEsol": {"a_b_c_A": [5.358, 5.151, 4.948], "angles_deg": [90.0, 90.3, 90.0]}, "LDA": {"a_b_c_A": [5.311, 5.112, 4.907], "angles_deg": [90.0, 90.3, 90.0]}, "gap_eV": {"r²SCAN+rVV10": 3.97, "r²SCAN": 4.07, "PBEsol": 3.56, "LDA": 3.49, "HSE06": 5.09}, "last_filled_and_first_empty_levels'_shifts_from_the_polar_phase_eV": {"HSE06": [-0.08, 0.13]}, "lowest_sites_found": [{"what": "anion vacancy", "bonded_sites": ["Hf", "Y", "Zr"], "nearest_dopant_A": 2.0}]}, "tetragonal (P4₂/nmc)": {"search": "PET-MAD relaxed 25 starts, of which 25 kept this phase, and r²SCAN+rVV10 refined 1.", "r²SCAN+rVV10": {"a_b_c_A": [5.368, 5.156, 5.152], "angles_deg": [90.1, 81.2, 90.0], "volume_per_cation_site_A3": 35.22, "by_element": {"Y": {"coordination": 6.7, "bond_A": 2.271, "bader_charge_e": 2.25}, "Hf": {"coordination": 6.3, "bond_A": 2.115, "bader_charge_e": 2.71}, "Zr": {"coordination": 6.4, "bond_A": 2.129, "bader_charge_e": 2.68}, "O": {"coordination": 3.3, "bond_A": 2.13, "bader_charge_e": -1.35}}, "mean_stress_in_the_plane_GPa": 0.1, "rms_shift_from_the_pure_phase_A": 0.41, "share_of_Hf_and_Zr_with_eight_bonds_of_those_that_vacancies_allow": 0.0}, "r²SCAN": {"a_b_c_A": [5.384, 5.168, 5.17], "angles_deg": [90.1, 81.0, 90.0]}, "gap_eV": {"r²SCAN+rVV10": 4.52, "r²SCAN": 4.59, "HSE06": 5.65}, "last_filled_and_first_empty_levels'_shifts_from_the_polar_phase_eV": {"HSE06": [-0.08, 0.69]}, "lowest_sites_found": [{"what": "anion vacancy", "bonded_sites": ["Hf", "Zr", "Zr"], "nearest_dopant_A": 4.2}]}, "best-oriented polar": {"search": "PET-MAD relaxed 18 starts, of which 18 kept this phase, and r²SCAN+rVV10 refined 2.", "r²SCAN+rVV10": {"a_b_c_A": [5.368, 5.156, 4.997], "angles_deg": [89.6, 90.2, 90.0], "volume_per_cation_site_A3": 34.57, "by_element": {"Y": {"coordination": 6.3, "bond_A": 2.27, "bader_charge_e": 2.24}, "Hf": {"coordination": 6.6, "bond_A": 2.139, "bader_charge_e": 2.73}, "Zr": {"coordination": 6.5, "bond_A": 2.148, "bader_charge_e": 2.69}, "O": {"coordination": 3.3, "bond_A": 2.148, "bader_charge_e": -1.36}}, "mean_stress_in_the_plane_GPa": 5.8}, "r²SCAN": {"a_b_c_A": [5.384, 5.168, 5.013], "angles_deg": [89.6, 90.2, 90.0]}, "PBEsol": {"a_b_c_A": [5.358, 5.151, 4.99], "angles_deg": [89.6, 90.2, 90.0]}, "LDA": {"a_b_c_A": [5.311, 5.112, 4.947], "angles_deg": [89.6, 90.2, 90.0]}, "gap_eV": {"r²SCAN+rVV10": 3.83, "r²SCAN": 3.91, "PBEsol": 3.45, "LDA": 3.4, "HSE06": 4.95}, "last_filled_and_first_empty_levels'_shifts_from_the_polar_phase_eV": {"HSE06": [-0.02, 0.05]}}, "non-polar orthorhombic (Pbcn)": {"not_found": "It wasn't found without stress, so it wasn't tried as a film."}}, "r²SCAN+rVV10_structure_of_the_polar_phase": {"cell_A": [[10.735, 0.0, 0.0], [0.0, 10.312, 0.0], [-0.009, 0.058, 10.064]], "fractional_positions": {"Y": "0.0111 0.0046 0.0021; 0.2334 0.5157 0.2576", "Hf": "0.0145 0.0090 0.4991; 0.9810 0.2431 0.7506; 0.0160 0.5070 0.5040; 0.9849 0.7425 0.2499; 0.2644 0.2415 0.5008; 0.2664 0.7447 0.5027; 0.5016 0.2371 0.2580; 0.4860 0.2430 0.7507; 0.5140 0.5087 0.9966; 0.5128 0.5108 0.4957; 0.4846 0.7443 0.2489; 0.7341 0.0081 0.7522; 0.7646 0.2442 0.0006; 0.7665 0.2427 0.5019; 0.7668 0.7397 0.9967", "Zr": "0.9830 0.2462 0.2515; 0.0135 0.5082 0.0001; 0.9835 0.7413 0.7501; 0.2331 0.0085 0.2542; 0.2329 0.0041 0.7438; 0.2588 0.2314 0.9801; 0.2360 0.5066 0.7507; 0.2647 0.7432 0.9989; 0.5155 0.0074 0.0021; 0.5162 0.0054 0.5023; 0.4860 0.7420 0.7502; 0.7408 0.0066 0.2497; 0.7338 0.5111 0.2502; 0.7330 0.5066 0.7479; 0.7666 0.7445 0.5002", "O": "0.1468 0.1486 0.1264; 0.1114 0.1433 0.3746; 0.1367 0.1407 0.6203; 0.1177 0.1480 0.8660; 0.0684 0.4045 0.1746; 0.1733 0.4028 0.4393; 0.0643 0.4090 0.6839; 0.1865 0.4096 0.9365; 0.1293 0.6545 0.1226; 0.1101 0.6456 0.3794; 0.1409 0.6398 0.6244; 0.1118 0.6363 0.8723; 0.0717 0.9092 0.1946; 0.1858 0.9131 0.4361; 0.0656 0.9075 0.6759; 0.1866 0.9032 0.9187; 0.3913 0.1431 0.1214; 0.3667 0.1141 0.3723; 0.3906 0.1131 0.6221; 0.3641 0.1022 0.8701; 0.4162 0.3565 0.4018; 0.3163 0.3393 0.6764; 0.4264 0.3459 0.9234; 0.3905 0.6118 0.1230; 0.3682 0.6220 0.3798; 0.3881 0.6070 0.6256; 0.3630 0.6100 0.8744; 0.3231 0.8513 0.1726; 0.4325 0.8481 0.4247; 0.3208 0.8422 0.6746; 0.4364 0.8424 0.9271; 0.6413 0.1424 0.1286; 0.6177 0.1415 0.3806; 0.6404 0.1427 0.6289; 0.6092 0.1423 0.8781; 0.5537 0.4056 0.1709; 0.6724 0.4021 0.4219; 0.5638 0.4046 0.6694; 0.6767 0.4055 0.9240; 0.6366 0.6418 0.1236; 0.6111 0.6422 0.3731; 0.6362 0.6391 0.6218; 0.6135 0.6416 0.8736; 0.5681 0.9121 0.1806; 0.6833 0.9076 0.4270; 0.5685 0.9084 0.6784; 0.6823 0.9092 0.9292; 0.8831 0.1189 0.1300; 0.8628 0.1095 0.3790; 0.8889 0.1092 0.6251; 0.8553 0.1153 0.8715; 0.8128 0.3493 0.1744; 0.9258 0.3469 0.4276; 0.8167 0.3432 0.6752; 0.9315 0.3410 0.9275; 0.8853 0.6104 0.1241; 0.8613 0.6098 0.3739; 0.8877 0.6092 0.6241; 0.8591 0.6014 0.8740; 0.8215 0.8452 0.1713; 0.9319 0.8444 0.4268; 0.8154 0.8439 0.6770; 0.9272 0.8290 0.9225"}}, "notes_on_the_results": {"doubts": ["The cell that is listed as tetragonal is so only on average. It has distorted with the cell's own period, and only 0% of the Hf and Zr that could have eight bonds keep them. An undistorted tetragonal phase would lie higher.", "In PBEsol, the tetragonal phase distorted past our own limits for counting it as that phase. It ended 0.42 Å rms from the pure tetragonal phase, with 8 atoms over 0.7 Å from its sites, and 27% of the way to the antipolar phase.", "In LDA, the tetragonal phase distorted past our own limits for counting it as that phase. It ended 0.42 Å rms from the pure tetragonal phase, with 8 atoms over 0.7 Å from its sites, and 27% of the way to the antipolar phase."]}, "run_times": ["one phase's search with PET-MAD, and its r²SCAN+rVV10 relaxations in our DFT code, 5 runs (95 atoms): 742 to 1,811 s each on 4 vCPUs (AMD EPYC).", "one phase's search with PET-MAD, and its r²SCAN+rVV10 relaxations in our DFT code, 5 runs (95 atoms): 990 to 2,363 s each on 8 vCPUs (AMD EPYC).", "tighter r²SCAN+rVV10 relaxations of the phases in our DFT code, 6 runs (95 atoms): 50 to 94 s each on 8 vCPUs (AMD EPYC, Intel Xeon).", "one phase's r²SCAN+rVV10 relaxations in our DFT code as a clamped film, with starts and steps from PET-MAD, 5 runs (95 atoms): 126 to 627 s each on 8 vCPUs (AMD EPYC, Intel Xeon).", "r²SCAN+rVV10 single points in our DFT code, with a search for lower electronic states and Bader charges (95 atoms): 2,598 s on 8 vCPUs (Intel Xeon).", "the phases, bands and saddle relaxed again in r²SCAN, in our DFT code, with steps from PET-MAD (95 atoms): 2,614 s on 8 vCPUs (AMD EPYC).", "tighter r²SCAN relaxations of the phases in our DFT code (95 atoms): 264 s on 8 vCPUs (AMD EPYC).", "r²SCAN single points in our DFT code, with a search for lower electronic states (95 atoms): 2,596 s on 8 vCPUs (Intel Xeon).", "the phases, bands and saddle relaxed again in PBEsol, in our DFT code, with steps from PET-MAD (95 atoms): 2,149 s on 8 vCPUs (AMD EPYC).", "tighter PBEsol relaxations of the phases in our DFT code (95 atoms): 184 s on 8 vCPUs (Intel Xeon).", "PBEsol single points in our DFT code, with a search for lower electronic states (95 atoms): 480 s on 8 vCPUs (Intel Xeon).", "the phases, bands and saddle relaxed again in LDA, in our DFT code, with steps from PET-MAD (95 atoms): 2,668 s on 8 vCPUs (Intel Xeon).", "tighter LDA relaxations of the phases in our DFT code (95 atoms): 108 s on 8 vCPUs (AMD EPYC).", "LDA single points in our DFT code, with a search for lower electronic states (95 atoms): 231 s on 8 vCPUs (Intel Xeon).", "HSE06 single points in our DFT code, with a search for lower electronic states (95 atoms): 5,108 s on 16 vCPUs (Intel Xeon).", "HSE06 single points in our DFT code, with a search for lower electronic states, 2 runs (95 atoms): 16 to 76 s each on one H100."]}